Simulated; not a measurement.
{"formula": "Ag2HgGeS4", "space_group": "I-42m", "property": "Bader charges", "method": {"name": "r²SCAN, with Bader's analysis of the density", "program": "our DFT code", "known_error": "In our tests on over 100 crystals, our DFT code's and VASP's mean charges of an element differed by 0.01 e in the median, and by about 0.3 e at most, in perchlorates, where our DFT code's match a calculation with all the electrons."}, "notes": ["A Bader charge is not an oxidation state: in a salt it's usually smaller, and in an alloy it also counts how the atoms share the space.", "Our own script averages the atoms' charges, and gives any maximum of the density on a bond between two like atoms of a non-metal or metalloid to those atoms.", "The values leave out spin–orbit coupling.", "The remaining notes are on the crystal's structure and ground state.", "r²SCAN puts Cu's and Ag's filled d levels too high, so such a compound's gap is typically 0.6 to 1.1 eV too narrow, and can close."], "values": {"mean_charges_e": {"Ag": 0.45, "Hg": 0.62, "Ge": 1.42, "S": -0.73}, "mean_basin_volumes_Å3": {"Ag": 22.1, "Hg": 25.0, "Ge": 13.3, "S": 25.7}}, "structure": {"cell": {"a": 5.627, "c": 11.701}, "sites": [["Ag", "4d", 0, 0.5, 0.25], ["Hg", "2a", 0, 0, 0], ["Ge", "2b", 0, 0, 0.5], ["S", "8i", 0.2232, 0.2232, 0.3837]], "relaxed_in": "r²SCAN", "starting_structure": "a calculated one from the Alexandria database"}, "ground_state": {"method": "r²SCAN", "program": "our DFT code", "energy_above_hull_meV_per_atom": 11, "magnetic_order": "none"}, "notes_on_the_results": {"notes": ["The remaining notes are on the crystal's structure and ground state.", "The crystal lies 11 meV per atom above another structure of this formula, one from the Materials Project in space group Pc."]}, "run_times": {"this_property": ["Our DFT code, r²SCAN single point with Bader charges (8 atoms, 200 k-points): 14 s on 4 vCPUs (AMD EPYC)."]}}